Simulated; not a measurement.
{"formula": "Mo2IrB2", "space_group": "Immm", "property": "Bader charges", "method": {"name": "r²SCAN, with Bader's analysis of the density", "program": "our DFT code", "known_error": "In our tests on over 100 crystals, our DFT code's and VASP's mean charges of an element differed by 0.01 e in the median, and by about 0.3 e at most, in perchlorates, where our DFT code's match a calculation with all the electrons."}, "notes": ["A Bader charge is not an oxidation state: in a salt it's usually smaller, and in an alloy it also counts how the atoms share the space.", "Our own script averages the atoms' charges, and gives any maximum of the density on a bond between two like atoms of a non-metal or metalloid to those atoms.", "Electrons between the atoms, as in an electride, count as an atom's unless the density has a maximum there.", "The values leave out spin–orbit coupling."], "caution": "The crystal's structure or ground state is in some doubt; see the notes after the results.", "structure": {"cell": {"a": 3.237, "b": 4.729, "c": 7.364}, "sites": [["Mo", "4i", 0, 0, 0.3054], ["Ir", "2b", 0, 0.5, 0.5], ["B", "4g", 0, 0.3112, 0]], "relaxed_in": "r²SCAN", "starting_structure": "a guess, made by putting other elements into another crystal's structure, and relaxing or resizing it with learned potentials"}, "values": {"mean_charges_e": {"Mo": 0.94, "Ir": -0.95, "B": -0.47}, "mean_basin_volumes_Å3": {"Mo": 12.5, "Ir": 16.1, "B": 7.6}}, "ground_state": {"method": "r²SCAN", "program": "our DFT code", "energy_above_hull_meV_per_atom": 49, "magnetic_order": "none"}, "notes_on_the_results": {"notes": ["The remaining notes are on the crystal's structure and ground state.", "Another structure of this formula, a measured one (COD 1510720) in space group Pnnm, lies 6 meV per atom below the crystal."]}, "run_times": {"this_property": ["Our DFT code, r²SCAN single point with Bader charges (5 atoms, 1,600 k-points): 40 s on 4 vCPUs (Intel Xeon)."]}}